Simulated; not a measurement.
{"formula": "Sr2EuTaO6", "space_group": "R-3", "property": "effective masses", "method": {"name": "r²SCAN without spin–orbit coupling or phonons, as the bare bands' conductivity masses, averaged over each edge's carriers at 300 K", "program": "The DFT code and BoltzTraP2 26.3.1"}, "notes": ["A carrier's mass is the harmonic mean over directions.", "The distance to the next band is the least at one k-point, among the states within 0.1 eV of the edge.", "A density-of-states mass is that of one band with both spins which would hold as many carriers.", "Spin–orbit coupling on its heavy atoms can change the masses markedly.", "The moments are held in their order, which a real crystal may have lost at 300 K. Another order, even of nearly the same energy, can halve or double a heavy mass.", "Coordinates of k are in the reciprocal axes of the conventional cell.", "The remaining notes are on the crystal's structure and ground state.", "r²SCAN puts Eu's filled 4f levels too high, which narrows the gap of a compound of divalent Eu or closes it, and its volume can be 5% too small. It also binds trivalent Eu too weakly, by about 0.6 eV for each Eu atom beyond its usual error, in our test against measurement.", "Beside the open 4f shell of trivalent Ce, Eu or Yb, the gap in r²SCAN usually opens at the 4f levels, and was 4 to 8 times too narrow in our tests on five oxides.", "r²SCAN can choose the wrong magnetic order, or give one to a crystal that really has none."], "caution": "Some of these results are doubtful; see the notes after them.", "values": {"electron_mass_mₑ": 7.7, "electron_masses_by_direction_mₑ": {"in the ab plane": 7.3, "along c": 8.5}, "electron_density_of_states_mass_mₑ": 8.6, "effective_density_of_conduction_states_at_300_K_per_cm3": 6.4e+20, "conduction_bottom_at": "zone-boundary point k = (0.5, 0, 0.5)", "distance_to_the_next_conduction_band_of_its_spin_eV": 3.13, "distance_to_the_conduction_bottom_of_the_other_spin_eV": 2.99, "hole_mass_mₑ": 4.9, "hole_masses_by_direction_mₑ": {"in the ab plane": 4.7, "along c": 5.3}, "hole_density_of_states_mass_mₑ": 7.1, "effective_density_of_valence_states_at_300_K_per_cm3": 4.7e+20, "valence_top_at": "Γ", "distance_to_the_next_valence_band_of_its_spin_eV": 0.0, "distance_to_the_valence_top_of_the_other_spin_eV": 0.83}, "structure": {"cell": {"a": 5.955, "c": 14.172}, "sites": [["Sr", "6c", 0, 0, 0.2578], ["Eu", "3a", 0, 0, 0], ["Ta", "3b", 0, 0, 0.5], ["O", "18f", 0.0315, 0.4346, 0.2479]], "relaxed_in": "r²SCAN", "starting_structure": "a calculated one, made by putting other elements into a structure from the Materials Project or the Crystallography Open Database and relaxing it with the learned potential PET-OMat"}, "ground_state": {"method": "r²SCAN", "program": "dft", "energy_above_hull_meV_per_atom": 11, "magnetic_order": "ferromagnetic", "kind_of_order_is_decided_in_this_method": false}, "notes_on_the_results": {"notes": ["Two bands of one spin meet at the valence top, to within 5 meV.", "HSE06 puts the valence top at zone-boundary point k = (0.5, 0, 0.5), so the holes' masses may differ from these.", "The gap of these bands, 0.70 eV, is well under HSE06's, 3.85, so their edges may be other states than the real ones, or have other shapes.", "The remaining notes are on the crystal's structure and ground state.", "The crystal lies 11 meV per atom above another structure of this formula, one built by analogy with a form of Sr₂NdTaO₆, in space group P2_1/c.", "Its Eu has a moment of about 6 μB, which marks it as trivalent, or nearly so. The real trivalent ion has no moment in its ground state, since its orbital moment, which is left out here, cancels its spin. r²SCAN also puts its one empty majority-spin 4f level at or just above the Fermi level, which closes any real gap or makes it far too narrow.", "The magnetic order is undecided, since the lowest states are too close to rank with confidence."], "on_the_method": {"known_error": "We have no test on magnets or on bands as narrow as its electrons' and holes', whose masses depend strongly on the functional, and whose real carriers often hop as small polarons."}}, "run_times": {"this_property": ["r²SCAN single point with band energies, 5 runs (10 atoms, 324 k-points, spin-polarised): from 8 s (bands at 60 k-points) to 24 s (bands at 157 k-points) on 16 vCPUs, summing to 77 s.", "BoltzTraP2, band interpolation and Boltzmann transport (10 atoms, 4 bands, 469 irreducible k-points): 8 s on 4 vCPUs (Intel Xeon).", "Together these used 21 vCPU-minutes."]}}